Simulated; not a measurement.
{"formula": "PbBiF5", "space_group": "P1", "property": "relaxed structure and formation energy", "method": {"name": "r²SCAN", "program": "dft", "known_error": "On oxides and halides in our tests, it missed measured formation enthalpies by 0.07 eV per atom and volumes by 1% on average. Its competing phases and elements may have used any of our builds. Put on one zero, their energies agreed within 0.13 meV per atom in nine of ten, but about one magnetic run in fifty ended in another state."}, "notes": ["The values with spin–orbit coupling rest on a further run, with no atom moved. All the others leave it out. In our tests on four compounds of Pb, formation energies lay 0.12 eV per atom below measured enthalpies on average without the coupling, and 0.03 below with it.", "The hull is built from a list of measured and predicted phases of these elements, in the same method. Most of those were relaxed by a learned potential and then loosely by DFT, which in a few left the potential's cell as it was.", "Without spin–orbit coupling, which lowers free atoms of Tl, Pb, Bi and Po, the cohesive energy is too high.", "A label such as F1 counts that element's sites, in the structure's order.", "The formation energy is relative to fcc Pb, rhombohedral Bi and F₂ molecules.", "Our list of phases has no other structure of this formula, so none was compared.", "The relaxed crystal is itself among the listed phases, one from the Materials Project.", "Without spin–orbit coupling, the gap in r²SCAN of a compound of Pb, Bi or Po can be far wider than the real one, as it is in PbTe and Bi₂Te₃.", "With spin–orbit coupling a gap in r²SCAN is usually too narrow, so it needn't be nearer the real one than the gap without."], "structure": {"cell": {"a": 4.085, "b": 4.306, "c": 7.076, "alpha": 91.45, "beta": 105.4, "gamma": 118.37}, "sites": [["Pb", "1a", 0, 0, 0], ["Bi", "1a", 0.89, 0.365, 0.5252], ["F", "1a", 0.262, 0.0734, 0.3624], ["F", "1a", 0.2951, 0.603, 0.9115], ["F", "1a", 0.5525, 0.2058, 0.737], ["F", "1a", 0.6951, 0.7739, 0.5406], ["F", "1a", 0.7882, 0.3339, 0.1829]], "relaxed_in": "r²SCAN", "before_relaxation": {"source": "a calculated one from the Materials Project", "space_group": "P1", "cell": {"a": 4.248, "b": 4.341, "c": 7.255, "alpha": 90.3, "beta": 106.06, "gamma": 118.47}, "sites": [["Pb", "1a", 0, 0, 0], ["Bi", "1a", 0.9165, 0.3738, 0.5151], ["F", "1a", 0.3074, 0.0898, 0.3635], ["F", "1a", 0.3359, 0.6156, 0.928], ["F", "1a", 0.6169, 0.2107, 0.7363], ["F", "1a", 0.7378, 0.7863, 0.5297], ["F", "1a", 0.8273, 0.3403, 0.187]]}}, "values": {"formation_energy_eV_per_atom": -2.556, "energy_above_hull_meV_per_atom": 53, "cohesive_energy_eV_per_atom": 3.91, "band_gap_eV": 4.89, "gap_is_direct": false, "least_direct_gap_eV": 5.01, "density_g_per_cm3": 8.17, "volume_Å3_per_atom": 14.84, "magnetic_order": "none", "formation_energy_with_spin_orbit_eV_per_atom": -2.417, "band_gap_with_spin_orbit_eV": 3.98, "least_direct_gap_with_spin_orbit_eV": 4.15, "dimensions_of_bonding": 3, "is_polar": true, "nearest_neighbours_Å": {"Bi–F": 2.19, "Pb–F": 2.43}, "neighbours": {"Pb": "7 F at 2.43 to 2.72 Å [2 more F at 3.01 to 3.10 Å]", "Bi": "8 F (5 at 2.19 to 2.34 and 3 at 2.67 to 2.87 Å) [2 more F at 3.11 Å]", "F1": "2 Bi at 2.19 and 2.81 Å and 1 Pb at 2.45 Å", "F2": "3 Pb (1 at 2.43, 1 at 2.47 and 1 at 2.66 Å) and 1 Bi at 2.67 Å", "F3": "1 Bi at 2.21 Å and 1 Pb at 2.72 Å (Bi–F–Pb 99°)", "F4": "3 Bi (1 at 2.26, 1 at 2.29 and 1 at 2.87 Å, the nearest two 142° apart)", "F5": "1 Bi at 2.34 Å and 2 Pb at 2.48 and 2.72 Å"}, "shortest_distances_of_other_pairs_Å": {"Pb–Bi": 3.75}, "lowest_mixture_of_other_formulas": [{"formula": "Pb4Bi3F17", "space_group": "P1", "share_of_atoms": 0.857, "formation_energy_eV_per_atom": -2.608, "structure_is_by_analogy": true}, {"formula": "BiF3", "space_group": "Pnma", "share_of_atoms": 0.143, "formation_energy_eV_per_atom": -2.612, "structure_is_from": "the Materials Project"}], "energy_above_that_mixture_meV_per_atom": 53}, "notes_on_the_results": {"notes": ["DFT reaches this structure both by itself and after a learned potential has taken the relaxation's first steps. No distortion of lower symmetry was looked for, except any that an order of spins or orbitals brings, so the crystal may be unstable against one.", "Through its 7 F, Pb shares edges with 2 Pb and 3 Bi, and corners with 4 Pb and 2 Bi. Through its 8 F, Bi shares edges with 3 Pb and 2 Bi, and corners with 2 Pb and 4 Bi.", "No moments survive from a start with parallel spins.", "The band gap is indirect, from a point near k = (−0.6, 0.37, 0.17) to the zone-boundary point k = (0, 0.5, −0.5). The least direct gap lies at the zone-boundary point k = (0, 0.5, −0.5). Here k is in the reciprocal axes of the conventional cell."]}, "run_times": {"relaxation_and_ground_state": ["r²SCAN single point, 3 runs (7 atoms): from 6 s (75 k-points) to 35 s (96 k-points, spin-polarised) on 4 vCPUs (Intel Xeon), summing to 57 s.", "r²SCAN relaxation, 3 runs (7 atoms): from 19 s (75 k-points, 5 steps) to 55 s (96 k-points, 9 steps) on 4 vCPUs (Intel Xeon), summing to 1.7 min.", "r²SCAN relaxation (7 atoms, 420 k-points, 2 steps): 18 s on 16 vCPUs (Intel Xeon).", "r²SCAN single point with band energies (7 atoms, 96 k-points, bands at 285 k-points): 4 s on 16 vCPUs (AMD EPYC).", "r²SCAN single point with band energies (7 atoms, 96 k-points, bands at 30 k-points): 13 s on 4 vCPUs (Intel Xeon).", "r²SCAN+SOC single point with band energies, 2 runs (7 atoms, 75 k-points): 13 s (bands at 14 k-points) and 22 s (with a search for the band edges over many further k-points) on 16 vCPUs (Intel Xeon).", "Together these used 27 vCPU-minutes."]}}